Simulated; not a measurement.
{"title": "First ligand exchange, on hydroxylated monoclinic HfO₂(-111), with 2.3 terminal OH and 2.3 bridging OH per nm²: Pt(acac)₂ binds at O–H and loses acac as Hacac", "sort": "first ligand exchange", "process": "Steps of this sort occur in a precursor's half-cycle of atomic layer deposition. These molecules and this surface are one of many combinations that were calculated for comparison, and need not be a working process.", "equation": "O–H* + Pt(acac)₂ → O–Pt(acac)* + Hacac", "notation": "A star marks what is bound to the surface. acac is acetylacetonato.", "surface": "hydroxylated monoclinic HfO₂(-111), with 2.3 terminal OH and 2.3 bridging OH per nm²", "molecules": ["Pt(acac)₂, bis(acetylacetonato)platinum", "Hacac, acetylacetone (enol)"], "series": [{"series": "on several surfaces: Pt(acac)₂ binds at X–H and loses acac as Hacac", "what_changes": "the surface", "here": "hydroxylated monoclinic HfO₂(-111), with 2.3 terminal OH and 2.3 bridging OH per nm²"}, {"series": "on hydroxylated monoclinic HfO₂(-111), with 2.3 terminal OH and 2.3 bridging OH per nm²: M(acac)₂ binds at O–H and loses acac as Hacac", "what_changes": "the central atom M", "here": "Pt"}], "method": {"slab": "The slab was cut from the bulk crystal, with 3 trilayers, of which the lowest is held. Water was split on it, at places that were sought with the learned potential PET-MAD and ranked in r²SCAN+rVV10. Its back has the same ending, which is held too. The cell has r²SCAN+rVV10's own lattice constants. A terminal OH can lean over to bridge two Hf at almost no change of energy, so an adsorbate can move it. On the like face of ZrO₂ every OH is bridging. For this record DFT relaxed all but the 45 held atoms of the slab's 126 (Hf₃₆H₁₂O₇₈), in a periodic cell of 11.87 by 12.09 Å at 114° (1.31 nm²) that is 30 Å high. Any DFT that went into making the slab beforehand, as for its lattice constants, was done in our DFT code, another plane-wave PAW code.", "dft": "Plane-wave PAW DFT in VASP 6.6.1, with a cutoff of 500 eV, the Γ point alone, Gaussian smearing of 0.01 eV and a dipole correction. Each gas is one molecule in a box, at the same cutoff. The PAW datasets are VASP's C_GW_new, H_GW, Hf_sv_GW, O_GW_new and Pt_sv_GW, whose projectors are applied in real space on slabs. Structures were converged on r²SCAN+rVV10's own forces, to 0.03 eV/Å unless a doubt says otherwise, by our optimiser, in which a learned potential only chooses the next point. Each energy is then a single point from a fresh start, with its total moment held at a whole number. Where a closed shell on a slab had orbitals that polarise easily, or a narrow gap, a start with opposed moments was tried too, and a triplet if that won, if the gap was narrow or, in r²SCAN+rVV10, if one atom had filled and empty levels close together. A molecule with a small gap was tried at other total moments. Other methods began from r²SCAN+rVV10's moments, and on a slab kept an open shell's total. The lowest state is given, and that search can miss a lower one. The values in HSE06-D3(BJ), rev-vdW-DF2 and RPBE are such single points on r²SCAN+rVV10's structures, and not those methods' own minima or saddles. RPBE has no dispersion term, so can put a state that dispersion binds, as it does a large adsorbed molecule, far too high. Short launches in RPBE start each run, seed its spins, and print the charges of r²SCAN+rVV10's orbitals, which they then hold still. Their energies and forces, of which VASP can warn, aren't used.", "search": "Paths were searched with the potential PET-MAD (PET-MAD-S 1.6, learned from r²SCAN without spin), with D3(BJ) added. From 26 choices of reacting atoms it relaxed 224 poses with the bonds half made, tried to climb from 32 of them to saddles, and drove the bonds from 20 other starts, and found 13 paths, repeats included. The choices were of these sorts: at an OH bonded to one Hf, with that group's own hydrogen; at an OH bonded to two Hf, with that group's own hydrogen; at an OH bonded to two Hf, with the proton of a neighbour, an OH bonded to one Hf; at an OH bonded to one Hf, with the proton of a neighbour, an OH bonded to two Hf; at an O atom bonded to three Hf, with the proton of a neighbour, an OH bonded to two Hf; at an O atom bonded to three Hf, with the proton of a neighbour, an OH bonded to one Hf; at an OH bonded to one Hf, with that group's own hydrogen, from a start that also touches an O atom bonded to three Hf; at an OH bonded to two Hf, with that group's own hydrogen, from a start that also touches an OH bonded to one Hf; and 2 more. A second learned potential made 192 further searches for saddles and relaxed 200 poses of the adsorbed gas. The path that is given began as the second potential's proposal. 5 of the lowest paths were then tried in DFT. The record gives one that runs downhill from the gas if there is one, and otherwise the lowest, preferring those without side reactions. Each saddle has a negative curvature in DFT, and was followed down on both sides. A lower path, or another reaction altogether, may exist. Any barrier between the gas and the path's start wasn't searched for in DFT.", "zero_point_terms": "They are harmonic, from the vibrations of 14 atoms at and around the reacting bonds, with all the others held. Each is for r²SCAN+rVV10's own states, and needn't suit a method whose value is between others. None is given for a value whose free molecule isn't wholly among those atoms. DFT's are from central differences of 0.03 Å, which soften the turning of an X–H, so that a free H₂'s or HF's reads up to about 200i cm⁻¹. "}, "known_errors": ["This sort of step missed our check against measurements. Against 4 measured apparent activation energies, of silanes with silica's OH and of water with Al–CH₃, with zero-point terms added, r²SCAN+rVV10 was off by 0.27 eV on average (31% of their mean size), and too low in 2. On the same structures the error was 0.26 eV (30%) in HSE06-D3(BJ), 0.28 eV (33%) in rev-vdW-DF2, 0.48 eV (56%) in RPBE. Of 5 differences over 0.3 eV between those cases, r²SCAN+rVV10 had the right sign in 3, and was off by 0.45 eV (55%) on average. One reference was measured in supercritical CO₂, and one is our slope through two measured rates. No barrier of a metal precursor, or on a nitride, was checked. As a rough test of energies, one molecule's ligand exchanges in r²SCAN+rVV10 released this share of a whole cycle's measured heat, which includes the film's condensation: 72% for Al₂O₃. These checks, and any counts of repeated searches, are from calculations in our DFT code, another code. On our DFT code's structures for 81 cases, VASP's barriers and energies differed from that code's by a mean 0.016 eV in r²SCAN+rVV10 (1.4% of their mean size), by 0.009 eV or less in HSE06-D3(BJ) and RPBE (under 1%), and by 0.031 eV in rev-vdW-DF2 (3%). In the 38 quickest of 64 cases that were repeated whole, r²SCAN+rVV10's values differed by a median 0.013 eV (1%). But three of those searches ended with another path or site, and had values up to fourfold, or 1.5 eV, apart.", "In 97 random steps of this kind, searched with one potential, a second search with twice the tries found a path more than 0.1 eV lower, or one with no barrier, in 16, where barriers averaged 0.9 eV. Three slower ones hadn't ended, and neither search can find a mechanism that wasn't among its routes.", "In our DFT code, a finer k-mesh moved barriers and reaction energies by under 0.01 eV on average (under 1%), and by 0.17 eV at most.", "Energies are electronic ones, extrapolated to no smearing, with no zero-point, thermal or entropy terms and no spin–orbit coupling. They hold for this slab and coverage, and the slab's size wasn't varied for this case."], "doubts": ["Some of these results are doubtful; see the notes after them."], "reacting_bonds": {"site_and_mechanism": "at an OH bonded to two Hf, with the proton of a neighbour, an OH bonded to one Hf", "bonds_to_form": ["H124–O130", "Pt127–O115"], "bonds_to_break": ["O121–H124"], "pairs_that_the_search_drew_together": ["H118–O121"], "bonds_free_to_break_or_stay": ["Pt127–O130", "Pt127–O134", "O115–H118"]}, "outcome": "One saddle was found on the path. The path's largest rise is from the adsorbed complex to the products apart.", "values": [{"quantity": "barrier", "definition": "The energy of the saddle less that of the adsorbed complex. The path itself starts 0.56 eV above the latter, and no barrier between those two was calculated.", "eV": {"r²SCAN+rVV10": 0.57, "HSE06-D3(BJ)": 0.52, "rev-vdW-DF2": 0.58, "RPBE": 0.4}, "agreement": "The slab's 3 methods with dispersion span 0.06 eV, or 11% of r²SCAN+rVV10's value.", "zero_point_term_to_add_eV": {"r²SCAN+rVV10": -0.08}}, {"quantity": "saddle's energy from the gas", "definition": "The energy of the saddle less that of the reactants apart. It's negative where the saddle lies below the gas's level.", "eV": {"r²SCAN+rVV10": -1.18, "HSE06-D3(BJ)": -1.4, "rev-vdW-DF2": -0.84, "RPBE": 1.29}, "agreement": "The slab's 3 methods with dispersion agree on the sign, and span 0.56 eV, or 47% of r²SCAN+rVV10's value. RPBE, without dispersion, has the opposite sign to r²SCAN+rVV10."}, {"quantity": "reverse barrier", "definition": "The energy of the saddle less that of the path's end.", "eV": {"r²SCAN+rVV10": 0.0, "HSE06-D3(BJ)": 0.0, "rev-vdW-DF2": 0.01, "RPBE": 0.02}, "agreement": "The slab's 3 methods with dispersion span 0.01 eV.", "zero_point_term_to_add_eV": {"r²SCAN+rVV10": -0.04}}, {"quantity": "largest rise", "definition": "Each method's own largest rise from one state to a later one, between the reactants and the products, among the states that it calculated. In r²SCAN+rVV10 it's from the adsorbed complex to the products apart.", "eV": {"r²SCAN+rVV10": 1.84, "HSE06-D3(BJ)": 1.85, "rev-vdW-DF2": 1.66, "RPBE": 1.29}, "agreement": "The slab's 3 methods with dispersion span 0.19 eV, or 10% of r²SCAN+rVV10's value."}, {"quantity": "adsorption energy", "definition": "The energy of the adsorbed complex less that of the reactants apart. It's negative where the gas binds, before it reacts. Only places near the reacting sites were searched.", "eV": {"r²SCAN+rVV10": -1.76, "HSE06-D3(BJ)": -1.91, "rev-vdW-DF2": -1.42, "RPBE": 0.89}, "agreement": "The slab's 3 methods with dispersion agree on the sign, and span 0.49 eV, or 28% of r²SCAN+rVV10's value. RPBE, without dispersion, has the opposite sign to r²SCAN+rVV10."}, {"quantity": "reaction energy", "definition": "The energy of the products apart less that of the reactants apart. It's negative where the step releases energy. The surface after was relaxed from this path's end, and may not be in its lowest form.", "eV": {"r²SCAN+rVV10": 0.09, "HSE06-D3(BJ)": -0.06, "rev-vdW-DF2": 0.23, "RPBE": 1.16}, "agreement": "The slab's 3 methods with dispersion disagree on the sign, and span 0.29 eV. RPBE, without dispersion, has the same sign as r²SCAN+rVV10."}, {"quantity": "reaction energy to the lowest product found", "definition": "The same equation's energy, to the lowest product of a separate search over sites and conformers, which a learned potential proposed and DFT relaxed. No path to that product was calculated. This case's series take this value. Its route or site, before it relaxed: at an O atom bonded to three Hf, with the proton of a neighbour, an OH bonded to one Hf. In it O109 is bonded to Pt127, Hf100, Hf107 and Hf97; O121 is bonded to Pt127 and Hf97; Pt127 is bonded to O121, O130, O109 and O134.", "eV": {"r²SCAN+rVV10": -0.47, "HSE06-D3(BJ)": -0.57, "rev-vdW-DF2": -0.3, "RPBE": 0.8}, "agreement": "The slab's 3 methods with dispersion agree on the sign, and span 0.27 eV, or 57% of r²SCAN+rVV10's value. RPBE, without dispersion, has the opposite sign to r²SCAN+rVV10."}, {"quantity": "reaction energy before anything leaves", "definition": "The energy of the path's end less that of the reactants apart.", "eV": {"r²SCAN+rVV10": -1.18, "HSE06-D3(BJ)": -1.4, "rev-vdW-DF2": -0.85, "RPBE": 1.27}, "agreement": "The slab's 3 methods with dispersion agree on the sign, and span 0.55 eV, or 47% of r²SCAN+rVV10's value. RPBE, without dispersion, has the opposite sign to r²SCAN+rVV10."}, {"quantity": "desorption energy of what leaves", "definition": "The energy of the products apart less that of the path's end. It includes the surface's relaxation afterwards, and no barrier to it was searched for.", "eV": {"r²SCAN+rVV10": 1.27, "HSE06-D3(BJ)": 1.34, "rev-vdW-DF2": 1.08, "RPBE": -0.11}, "agreement": "The slab's 3 methods with dispersion agree on the sign, and span 0.26 eV, or 20% of r²SCAN+rVV10's value. RPBE, without dispersion, has the opposite sign to r²SCAN+rVV10."}], "notes": ["No rate is given, since the barrier or the vibrations that were calculated don't support one.", "HSE06-D3(BJ)'s exact exchange is on VASP's coarser grid (PRECFOCK = Fast). "], "states": {"about": "All of these are r²SCAN+rVV10's, unless a key names another method. An atom's number is its place in the cell, and a bonded neighbour is any atom within about 1.3 times the sum of the covalent radii, which at a saddle can be a mere contact. Energies count from the surface before the step, with any arriving gas far away. An imaginary wavenumber is from DFT's curvature along a direction that the optimiser's model gave, so its size is roughly a lower limit. Stiff vibrations are the harmonic ones above 1300 cm⁻¹, of the atoms around the reacting bonds alone. A slab's gap and edges are those of the whole thin slab at its k-points, surface states and underside included, so they aren't the material's own. Where a molecule has no bound empty level, its LUMO is a state of its box. The dipole is the whole cell's, and is positive where its positive end is on top. Bader's charges are from VASP's smooth valence density, in basins that critic2 found, and in tests lay up to 0.23 e from those of our DFT code (about 6% of Si's, and 10% of H's). Bader's charges are left out where their basins were doubtful, and on a slab with covalent bonds between like atoms, where their signs can mislead. Hirshfeld's are on another scale, and are usually several times smaller. ", "in_order": [{"state": "the surface before the step", "is": "a minimum", "lengths_Å": {"O121–H124": 0.96, "H118–O121": 1.73, "O115–H118": 1.0}, "stiff_vibrations_per_cm": [3117, 3812], "bonded_neighbours_Å": {"O115": "H118 1.00, Hf108 2.12, Hf92 2.16", "H118": "O115 1.00", "O121": "H124 0.96, Hf97 2.04", "H124": "O121 0.96"}, "bader_charges_e": {"O115": -1.35, "H118": 0.68, "O121": -1.29, "H124": 0.62}, "hirshfeld_charges_e": {"O115": -0.37, "H118": 0.1, "O121": -0.36, "H124": 0.14}, "gap_eV": {"r²SCAN+rVV10": 4.84, "HSE06-D3(BJ)": 5.93}, "band_edges_from_the_vacuum_eV": {"r²SCAN+rVV10": {"highest_filled": -7.02, "lowest_empty": -2.18}, "HSE06-D3(BJ)": {"highest_filled": -7.75, "lowest_empty": -1.82}}, "dipole_e_Å": 0.01}, {"state": "the arriving gas", "is": "a molecule of PtC₁₀H₁₄O₄", "lengths_Å": {"Pt127–O130": 1.98, "Pt127–O134": 1.98}, "stiff_vibrations_per_cm": [1432, 1530], "bonded_neighbours_Å": {"Pt127": "O130 1.98, O144 1.98, O148 1.98, O134 1.98", "O130": "C129 1.28, Pt127 1.98", "O134": "C132 1.28, Pt127 1.98"}, "hirshfeld_charges_e": {"O130": -0.21, "O134": -0.21}, "homo_lumo_gap_eV": {"r²SCAN+rVV10": 2.82, "HSE06-D3(BJ)": 3.85}}, {"state": "the adsorbed complex", "is": "a minimum off the path, the lowest that was found with the gas whole, which may lie at another site", "energy_eV": -1.76, "lengths_Å": {"Pt127–O130": 1.99, "Pt127–O134": 1.98, "Pt127–Hf108": 3.22, "O148–H126": 2.11}, "stiff_vibrations_per_cm": [1392, 1508, 3433, 3760], "bonded_neighbours_Å": {"Hf108": "O82 2.04, O95 2.06, O87 2.14, O110 2.15, O115 2.15, O113 2.23, Pt127 3.22", "H126": "O123 0.97", "Pt127": "O144 1.98, O134 1.98, O148 1.98, O130 1.99, Hf108 3.22", "O130": "C129 1.29, Pt127 1.99", "O134": "C132 1.28, Pt127 1.98", "O148": "C146 1.29, Pt127 1.98"}, "bader_charges_e": {"Hf108": 2.64, "H126": 0.64, "Pt127": 0.93, "O130": -1.11, "O134": -1.11, "O148": -1.11, "sum over the atoms from the gas": 0.04}, "hirshfeld_charges_e": {"H126": 0.1, "O130": -0.18, "O134": -0.17, "O148": -0.17}, "gap_eV": {"r²SCAN+rVV10": 3.0, "HSE06-D3(BJ)": 3.99}, "dipole_e_Å": 0.48, "other_bonds_since_the_reactants": "Hf108–Pt127 formed"}, {"state": "the path's start", "is": "a minimum", "energy_eV": -1.2, "lengths_Å": {"H124–O130": 1.34, "Pt127–O115": 1.98, "O121–H124": 1.09, "H118–O121": 0.96, "Pt127–O130": 2.92, "Pt127–O134": 2.0, "O115–H118": 4.77}, "other_bonds_since_the_reactants": "Hf108–O144 formed"}, {"state": "the saddle", "is": "a saddle", "energy_eV": -1.18, "lengths_Å": {"H124–O130": 1.18, "Pt127–O115": 1.98, "O121–H124": 1.22, "H118–O121": 0.96, "Pt127–O130": 2.92, "Pt127–O134": 1.99, "O115–H118": 4.71}, "angles_deg": {"O121–H124–O130": 166, "Pt127–O130–H124": 127, "O130–Pt127–O115": 82, "O134–Pt127–O115": 95, "H118–O115–Pt127": 85}, "stiff_vibrations_per_cm": [1427, 1486, 1544, 1572, 3772], "bonded_neighbours_Å": {"O115": "Pt127 1.98, Hf92 2.02, Hf108 2.08", "H118": "O121 0.96", "O121": "H118 0.96, H124 1.22, Hf97 2.17", "H124": "O130 1.18, O121 1.22", "Pt127": "O115 1.98, O148 1.98, O134 1.99, O144 2.00", "O130": "H124 1.18, C129 1.28", "O134": "C132 1.27, Pt127 1.99"}, "bader_charges_e": {"O115": -1.17, "H118": 0.63, "O121": -1.31, "H124": 0.66, "Pt127": 1.03, "O130": -1.23, "O134": -1.12}, "hirshfeld_charges_e": {"O115": -0.43, "H118": 0.15, "O121": -0.28, "H124": 0.1, "O130": -0.17, "O134": -0.18}, "gap_eV": {"r²SCAN+rVV10": 2.63, "HSE06-D3(BJ)": 3.67}, "dipole_e_Å": 0.76, "other_bonds_since_the_reactants": "Hf108–O144 formed"}, {"state": "the path's end", "is": "a minimum", "energy_eV": -1.18, "lengths_Å": {"H124–O130": 1.1, "Pt127–O115": 1.97, "O121–H124": 1.33, "H118–O121": 0.96, "Pt127–O130": 2.92, "Pt127–O134": 1.99, "O115–H118": 4.74}, "stiff_vibrations_per_cm": [1413, 1509, 1559, 1667, 3771], "bonded_neighbours_Å": {"O115": "Pt127 1.97, Hf92 2.03, Hf108 2.09", "H118": "O121 0.96", "O121": "H118 0.96, Hf97 2.15", "H124": "O130 1.10", "Pt127": "O115 1.97, O148 1.98, O134 1.99, O144 2.00", "O130": "H124 1.10, C129 1.29", "O134": "C132 1.27, Pt127 1.99"}, "hirshfeld_charges_e": {"O115": -0.43, "H118": 0.14, "O121": -0.31, "H124": 0.1, "O130": -0.15, "O134": -0.18}, "gap_eV": {"r²SCAN+rVV10": 2.62, "HSE06-D3(BJ)": 3.65}, "dipole_e_Å": 0.83, "other_bonds_since_the_reactants": "Hf108–O144 formed"}, {"state": "the surface after the step", "is": "a minimum", "lengths_Å": {"Pt127–O115": 2.01, "H118–O121": 0.96, "O115–H118": 5.41}, "stiff_vibrations_per_cm": [3747], "bonded_neighbours_Å": {"O115": "Pt127 2.01, Hf108 2.10, Hf92 2.10", "H118": "O121 0.96", "O121": "H118 0.96, Hf97 2.18, Hf107 2.31", "Pt127": "O144 1.97, O148 1.99, O115 2.01, O104 2.06"}, "hirshfeld_charges_e": {"O115": -0.43, "H118": 0.12, "O121": -0.37}, "gap_eV": {"r²SCAN+rVV10": 2.98, "HSE06-D3(BJ)": 4.05}, "band_edges_from_the_vacuum_eV": {"r²SCAN+rVV10": {"highest_filled": -5.09, "lowest_empty": -2.12}, "HSE06-D3(BJ)": {"highest_filled": -5.81, "lowest_empty": -1.76}}, "dipole_e_Å": 0.6, "other_bonds_since_the_reactants": "O104–Pt127 and Hf107–O121 formed"}, {"state": "the leaving gas", "is": "a molecule of C₅H₈O₂", "lengths_Å": {"H124–O130": 1.04}, "stiff_vibrations_per_cm": [1329, 1543, 1634, 2473], "bonded_neighbours_Å": {"H124": "O130 1.04", "O130": "H124 1.04, C129 1.31", "O134": "C132 1.26"}, "bader_charges_e": {"H124": 0.68, "O130": -1.23, "O134": -1.19}, "hirshfeld_charges_e": {"H124": 0.11, "O130": -0.17, "O134": -0.23}, "homo_lumo_gap_eV": {"r²SCAN+rVV10": 4.01, "HSE06-D3(BJ)": 4.87}}]}, "structures": {"about": "Positions in Å of the reacting groups and the atoms that hold them, with the vacuum along +z. The slab is periodic in its plane, so two bonded atoms may be printed a cell apart. The minima and saddles are r²SCAN+rVV10's.", "the path's start": "Hf92 7.72 5.37 14.50; Hf97 8.28 9.35 14.72; Hf108 5.04 7.16 15.19; O115 6.75 6.30 16.01; H118 7.79 10.85 16.98; O121 8.47 10.21 16.75; H124 8.59 9.46 17.53; Pt127 6.68 6.27 17.98; C128 11.01 9.01 18.53; C129 9.94 7.97 18.32; O130 8.74 8.33 18.23; C131 10.37 6.63 18.24; C132 9.62 5.44 18.23; C133 10.41 4.16 18.29; O134 8.36 5.22 18.22; H135 11.36 8.95 19.57; H136 11.87 8.86 17.87; H137 10.60 10.01 18.37; H138 11.44 6.47 18.31; H139 9.89 3.37 17.73; H140 10.46 3.81 19.33; H141 11.44 4.30 17.93; C142 2.78 7.99 18.18; C143 4.10 7.42 18.57; O144 4.90 7.11 17.59; C145 4.39 7.25 19.91; C146 5.54 6.72 20.54; C147 5.57 6.65 22.04; O148 6.58 6.27 19.96; H149 2.15 8.15 19.05; H150 2.91 8.93 17.65; H151 2.25 7.31 17.49; H152 3.61 7.56 20.59; H153 5.24 7.59 22.48; H154 6.57 6.41 22.38; H155 4.88 5.87 22.38", "the saddle": "Hf92 7.72 5.38 14.51; Hf97 8.29 9.35 14.73; Hf108 5.03 7.16 15.19; O115 6.74 6.31 16.02; H118 7.86 10.77 17.01; O121 8.54 10.15 16.74; H124 8.62 9.19 17.50; Pt127 6.56 6.09 17.98; C128 10.87 8.81 18.63; C129 9.83 7.76 18.37; O130 8.66 8.12 17.99; C131 10.20 6.42 18.52; C132 9.47 5.23 18.35; C133 10.27 3.95 18.42; O134 8.23 5.01 18.17; H135 11.47 8.55 19.51; H136 11.55 8.88 17.77; H137 10.41 9.78 18.78; H138 11.24 6.26 18.77; H139 9.80 3.18 17.80; H140 10.24 3.56 19.45; H141 11.31 4.10 18.15; C142 2.74 7.98 18.18; C143 4.00 7.29 18.57; O144 4.84 7.03 17.60; C145 4.21 6.95 19.90; C146 5.30 6.30 20.51; C147 5.24 6.04 21.99; O148 6.35 5.88 19.93; H149 2.13 8.20 19.05; H150 2.96 8.90 17.64; H151 2.15 7.35 17.50; H152 3.41 7.23 20.57; H153 4.86 6.91 22.53; H154 6.23 5.77 22.36; H155 4.55 5.21 22.18", "the path's end": "Hf92 7.72 5.38 14.51; Hf97 8.29 9.36 14.74; Hf108 5.03 7.16 15.18; O115 6.73 6.30 16.02; H118 7.92 10.79 16.99; O121 8.58 10.15 16.72; H124 8.66 9.09 17.52; Pt127 6.55 6.09 17.98; C128 10.86 8.77 18.66; C129 9.84 7.71 18.40; O130 8.68 8.07 17.95; C131 10.17 6.38 18.61; C132 9.44 5.19 18.39; C133 10.23 3.91 18.47; O134 8.21 4.99 18.17; H135 11.54 8.47 19.47; H136 11.47 8.93 17.76; H137 10.39 9.72 18.91; H138 11.20 6.21 18.91; H139 9.75 3.14 17.87; H140 10.24 3.55 19.51; H141 11.27 4.06 18.16; C142 2.74 7.99 18.17; C143 4.00 7.30 18.56; O144 4.83 7.04 17.59; C145 4.22 6.99 19.90; C146 5.30 6.34 20.51; C147 5.25 6.10 21.99; O148 6.34 5.90 19.93; H149 2.13 8.23 19.04; H150 2.96 8.90 17.61; H151 2.14 7.35 17.51; H152 3.42 7.29 20.57; H153 4.78 6.93 22.52; H154 6.25 5.92 22.38; H155 4.64 5.20 22.19"}, "notes_on_the_results": {"doubts": ["The path's start lies 0.56 eV above the adsorbed complex. No path up to it was converged, so a higher saddle may lie there. Or a much easier way may start from that complex.", "In the saddle the molecule comes within 2.6 Å of its periodic image, so the values are those of a crowded layer.", "The path starts where O115–H118 and Pt127–O130 parted already. No path up to there was converged, so a higher saddle may come first.", "In the adsorbed complex, from which the barrier counts, the gas is bonded to Hf108 and not to the reacting site. By the saddle that hold has given way to Hf108–O144, and the value includes that change.", "This path's product lies 0.6 eV above the lowest that was found in r²SCAN+rVV10, so the rise to it is this path's alone, and the step's may be far lower."]}, "run_times": ["search for the step's paths with the learned potential PET-MAD and D3(BJ) (155 atoms): 10,047 s on 16 vCPUs (AMD EPYC).", "first guesses at the step's saddles with the learned potential PET-MAD and D3(BJ) (155 atoms): 987 s on 16 vCPUs (AMD EPYC).", "searches for saddles and their ends with a learned potential, and not DFT, 3 runs (155 atoms): 31 to 768 s each on one shared H100.", "turning groups about their bonds, with no energies: 3 s on 4 vCPUs (AMD EPYC).", "relaxations with a learned potential, and not DFT, 2 runs (140 to 155 atoms): 36 to 51 s each on one shared H100.", "checks of the proposed structures with the learned potential PET-MAD and D3(BJ), 2 runs (155 atoms): 137 to 859 s each on 8 vCPUs (AMD EPYC, Intel Xeon).", "r²SCAN+rVV10 relaxation in VASP, with the learned potential PET-MAD choosing the steps, 12 runs (126 to 155 atoms): 763 to 6,086 s each on 32 vCPUs (AMD EPYC, Intel Xeon).", "r²SCAN+rVV10 single point in VASP, after a rough start in RPBE, 15 runs (126 to 155 atoms): 606 to 2,825 s each on 32 vCPUs (AMD EPYC, Intel Xeon).", "r²SCAN+rVV10 relaxation of a molecule in VASP, with the learned potential PET-MAD choosing the steps, 6 runs (15 to 29 atoms): 200 to 3,728 s each on 8 vCPUs (AMD EPYC, Intel Xeon).", "r²SCAN+rVV10 single point of a molecule in VASP, after a rough start in RPBE, 3 runs (15 to 29 atoms): 131 to 1,088 s each on 8 vCPUs (AMD EPYC, Intel Xeon).", "r²SCAN+rVV10 search for saddles and their ends in VASP, with the learned potential PET-MAD choosing the steps, 3 runs (155 atoms): 11,572 to 38,492 s each on 32 vCPUs (AMD EPYC, Intel Xeon).", "search for the lowest product with the learned potential PET-MAD and D3(BJ) (155 atoms): 721 s on 16 vCPUs (Intel Xeon).", "relaxations with the learned potential PET-MAD and D3(BJ) (140 atoms): 153 s on 16 vCPUs (Intel Xeon).", "rev-vdW-DF2 single point in VASP, after a rough start in RPBE, 6 runs (126 to 155 atoms): 1,171 to 1,852 s each on 16 vCPUs (AMD EPYC, Intel Xeon).", "RPBE single point in VASP, after a rough start in RPBE, 6 runs (126 to 155 atoms): 655 to 1,286 s each on 16 vCPUs (AMD EPYC, Intel Xeon).", "HSE06-D3(BJ) single point in VASP, after a rough start in RPBE, 6 runs (126 to 155 atoms): 2,422 to 18,669 s each on 32 vCPUs (AMD EPYC, Intel Xeon).", "rev-vdW-DF2 single point of a molecule in VASP, after a rough start in RPBE, 2 runs (15 to 29 atoms): 505 to 1,937 s each on 8 vCPUs (AMD EPYC).", "RPBE single point of a molecule in VASP, after a rough start in RPBE, 2 runs (15 to 29 atoms): 145 to 640 s each on 8 vCPUs (AMD EPYC, Intel Xeon).", "HSE06-D3(BJ) single point of a molecule in VASP, after a rough start in RPBE, 2 runs (15 to 29 atoms): 94 to 3,852 s each on 8 vCPUs (AMD EPYC).", "r²SCAN+rVV10 force constants by finite differences in VASP, 5 runs (126 to 155 atoms): 6,581 to 20,039 s each on 32 vCPUs (AMD EPYC, Intel Xeon).", "r²SCAN+rVV10 force constants by finite differences in VASP, 2 runs (15 to 29 atoms): 1,468 to 4,945 s each on 8 vCPUs (AMD EPYC)."]}